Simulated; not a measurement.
{"formula": "Mg2SeS", "space_group": "P3m1", "property": "point defect", "of": {"defect": "Se vacancy"}, "method": {"name": "DD-RSH-CAM supercell at one k-point, with the atoms held where r²SCAN left them after a search in PBEsol, and corrected for its size", "program": "VASP 6.6.1, with our DFT code for the band gap and the permittivities, and pydefect 0.10.1 for the correction", "known_error": "Seven anion vacancies' levels were 0.2 eV from measured ones on average."}, "notes": ["Charges from +2 to −2 were calculated, in a supercell of 48 atoms whose images lie 10.6 Å apart. There, at one mean-value k-point, away from Γ, VASP relaxed 14 defect structures with PBEsol, and then, with r²SCAN, the best at each charge that the defect held. A relaxation stops, often at its first step in the second functional, once it is predicted to gain under 4 meV more in the first or 8 meV in the second, and that gain is counted. One that runs out of steps may have up to 50 meV left. The size correction (after Kumagai and Oba) uses a static permittivity of 6.4 to 7.0 by axis.", "Only the nearest neighbours are listed, so longer bonds may be left out.", "The remaining notes are on the crystal's structure and ground state.", "The gap in r²SCAN is typically 20 to 30% too narrow, by our tests."], "caution": "Some of these results are doubtful; see the notes after them.", "values": {"host_band_gap_eV": 4.83, "stable_charges": [2, 1, 0, -1], "transition_levels": [{"charges": "+2/+1", "above_valence_band_eV": 2.75, "below_conduction_band_eV": 2.07}, {"charges": "+1/0", "above_valence_band_eV": 2.87, "below_conduction_band_eV": 1.96}, {"charges": "0/-1", "above_valence_band_eV": 4.64, "below_conduction_band_eV": 0.18}]}, "structure": {"cell": {"a": 4.123, "c": 6.64}, "sites": [["Mg", "1a", 0, 0, 0], ["Mg", "1b", "1/3", "2/3", 0.4769], ["Se", "1a", 0, 0, 0.6111], ["S", "1b", "1/3", "2/3", 0.1073]], "relaxed_in": "r²SCAN", "starting_structure": "a calculated one from the Open Quantum Materials Database"}, "ground_state": {"method": "r²SCAN", "program": "our DFT code", "energy_above_hull_meV_per_atom": 21, "magnetic_order": "none"}, "notes_on_the_results": {"notes": ["VASP then ran DD-RSH-CAM on five of the defect's structures and on the perfect cell, with the atoms held. Those are the states that were stable in r²SCAN or might become so, and the hybrid hasn't tested any other charge. The valence-band top is the perfect cell's highest level, moved by r²SCAN's step from its k-point to the true top, and the gap of 4.8 eV is DD-RSH-CAM's by our DFT code. DD-RSH-CAM's share of exact exchange falls from 100% at short range to 25% at long range, which is the inverse of the crystal's electronic permittivity, and is half way between at 0.4 Å.", "As the Fermi level rises through the gap, the defect's charge goes from +2 to +1, then 0, then −1. (+2/+1) lies 2.75 eV above the valence-band top and 2.07 eV below the conduction-band bottom. (+1/0) lies 2.87 eV above the valence-band top and 1.96 eV below the conduction-band bottom. (0/−1) lies 4.64 eV above the valence-band top and 0.18 eV below the conduction-band bottom.", "Counting from the valence-band top, the study from r²SCAN's energies, in HSE06's gap of 3.9 eV, has (+2/+1) at 1.95 eV; (+1/0) at 2.19 eV. That puts (+2/+1) 1.91 eV and (+1/0) 1.67 eV below HSE06's conduction-band bottom.", "At a charge of +2, one Mg atom nearby moves 1.0 Å away from the site, and then has 3 S at 2.44 Å and 1 Se at 2.89 Å. At a charge of +1, with one unpaired electron and 63% of the atoms' spin on three Mg and three S, one Mg atom nearby moves 1.0 Å away from the site, and then has 3 S at 2.43 Å and 1 Se at 2.87 Å. At a charge of 0, its 4 nearest Mg (at first 2.54 to 2.58 Å away) move about 0.3 Å inwards. At a charge of −1, with one unpaired electron and 38% of the atoms' spin on two Mg, its 4 nearest Mg (at first 2.54 to 2.58 Å away) move by 0.3 to 0.5 Å inwards.", "The charge +1 is stable by only 0.06 eV, which is within this method's error, so it may not be stable at all."]}, "run_times": {"this_property": ["Our DFT code, r²SCAN DFPT permittivity and Born charges with their ground state (4 atoms, 144 k-points, further k-points of its own for the field's response): 18 s on 4 vCPUs (AMD EPYC).", "Our DFT code, RPA@r²SCAN dielectric matrix at one q-point with its ground state (4 atoms, 9 k-points, 877 empty bands, 150 eV screening cutoff): 21 s on 4 vCPUs (Intel Xeon).", "Our DFT code, DD-RSH-CAM single point (4 atoms, 75 k-points): 10 s on 16 vCPUs (AMD EPYC).", "Our DFT code, DD-RSH-CAM's screened stand-in single point with band energies (4 atoms, 75 k-points, bands at 1 k-point): 17 s on 16 vCPUs (AMD EPYC).", "Our DFT code, r²SCAN single point (4 atoms, 144 k-points): 3 s on 4 vCPUs (AMD EPYC).", "Our DFT code, HSE06 single point with band energies (4 atoms, 75 k-points, bands at 1 k-point): 10 s on 16 vCPUs (AMD EPYC).", "Our DFT code, r²SCAN single point with band energies (4 atoms, 240 k-points, bands at 4 k-points): 6 s on 4 vCPUs (AMD EPYC).", "Our DFT code, r²SCAN DFPT Γ-point phonons, permittivity and Born charges with their ground state (4 atoms, 144 k-points, further k-points of its own for the field's response): 18 s on 4 vCPUs (AMD EPYC).", "pydefect, finite-size charge corrections, 18 runs: 2 to 3 s each on 4 vCPUs (AMD EPYC), summing to 53 s.", "Its runs, timed or not, include those on the perfect crystal, and the semilocal search for the defect's structures."]}}